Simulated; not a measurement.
{"formula": "VPd5Zn", "space_group": "P4/mmm", "property": "relaxed structure and formation energy", "method": {"name": "r²SCAN", "program": "dft", "known_error": "On magnetic metals in our tests, it missed measured formation enthalpies by 0.08 eV per atom and volumes by 2% on average. Its competing phases and elements may have used any of our builds. Put on one zero, their energies agreed within 0.13 meV per atom in nine of ten, but about one magnetic run in fifty ended in another state."}, "notes": ["A learned potential took the relaxation's first steps, and DFT finished it. No distortion of lower symmetry was looked for, except any that an order of spins or orbitals brings, so the crystal may be unstable against one.", "The hull is built from a list of measured and predicted phases of these elements, in the same method. Most of those were relaxed by a learned potential and then loosely by DFT, which in a few left the potential's cell as it was.", "In our tests the cohesive energies of 22 transition metals missed by 0.4 eV per atom on average, and a compound carries its elements' errors in proportion.", "The states at the Fermi level are averaged over about 0.1 eV.", "A label such as Pd1 counts that element's sites, in the structure's order.", "The formation energy is relative to bcc V, fcc Pd (ferromagnetic in r²SCAN, unlike the real metal; the moments lower that metal by about 10 meV per Pd atom) and hcp Zn.", "Our list of phases has no other structure of this formula, so none was compared.", "r²SCAN can give a metal moments that are too large, or that the real one lacks, and can choose the wrong order."], "structure": {"cell": {"a": 3.917, "c": 6.969}, "sites": [["V", "1a", 0, 0, 0], ["Pd", "1c", 0.5, 0.5, 0], ["Pd", "4i", 0, 0.5, 0.2693], ["Zn", "1d", 0.5, 0.5, 0.5]], "relaxed_in": "r²SCAN", "before_relaxation": {"source": "a calculated one from the Alexandria database", "space_group": "P4/mmm", "cell": {"a": 3.95, "c": 6.998}, "sites": [["V", "1a", 0, 0, 0], ["Pd", "1c", 0.5, 0.5, 0], ["Pd", "4i", 0, 0.5, 0.2666], ["Zn", "1d", 0.5, 0.5, 0.5]]}}, "values": {"formation_energy_eV_per_atom": -0.278, "energy_above_hull_meV_per_atom": 87, "cohesive_energy_eV_per_atom": 4.08, "band_gap_eV": 0.0, "states_at_fermi_level_per_eV_per_atom": 0.43, "unenhanced_sommerfeld_coefficient_mJ_per_K2_per_mol_of_atoms": 1.02, "density_g_per_cm3": 10.07, "volume_Å3_per_atom": 15.27, "magnetic_order": "antiferromagnetic", "kind_of_order_is_decided_in_this_method": true, "net_moment_μB_per_formula_unit": 0.0, "dimensions_of_bonding": 3, "is_polar": false, "nearest_neighbours_Å": {"Pd–Zn": 2.53, "Pd–Pd": 2.71, "V–Pd": 2.71}, "neighbours": {"V": "12 Pd (8 at 2.71 and 4 at 2.77 Å) [cuboctahedron]", "Pd1": "8 Pd at 2.71 Å and 4 V at 2.77 Å [cuboctahedron]", "Pd2": "2 Zn at 2.53 Å, 2 V at 2.71 Å and 7 Pd (2 at 2.71, 4 at 2.77 and 1 at 3.21 Å)", "Zn": "8 Pd at 2.53 Å [cube]"}, "shortest_distances_of_other_pairs_Å": {"V–V": 3.92, "Zn–Zn": 3.92}, "lowest_mixture_of_other_formulas": [{"formula": "VPd3", "space_group": "I4/mmm", "share_of_atoms": 0.571, "formation_energy_eV_per_atom": -0.278, "structure_is_from": "the Materials Project"}, {"formula": "Pd2Zn", "space_group": "Pnma", "share_of_atoms": 0.429, "formation_energy_eV_per_atom": -0.48, "structure_is_from": "the Materials Project"}], "energy_above_that_mixture_meV_per_atom": 87}, "run_times": {"relaxation_and_ground_state": ["The learned potential PET-OMat, first guess at the structure, which DFT may not use (7 atoms): 13 s on 4 vCPUs (Intel Xeon).", "r²SCAN single point, 12 runs: from 5 s (7 atoms, 96 k-points, spin-polarised) to 38 s (7 atoms, 810 k-points, spin-polarised) on 4 vCPUs, summing to 4.3 min.", "r²SCAN single point, 3 runs (14 atoms, spin-polarised): from 14 s (216 k-points, light settings) to 29 s (400 k-points) on 16 vCPUs (Intel Xeon), summing to 58 s.", "r²SCAN relaxation, 4 runs (spin-polarised, 6 steps): from 8 s (7 atoms, 384 k-points) to 26 s (14 atoms, 192 k-points) on 16 vCPUs (Intel Xeon), summing to 58 s.", "r²SCAN single point with band energies (14 atoms, 400 k-points, bands at 123 k-points, spin-polarised): 41 s on 16 vCPUs (Intel Xeon).", "Together these used 60 vCPU-minutes."]}}